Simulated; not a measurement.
{"formula": "C10H18Cl2O2", "space_group": "P2_1", "property": "refractive index and optical absorption", "method": {"name": "r²SCAN+rVV10 by independent particles, moved to HSE06's gap, without excitons, local fields, phonons or spin–orbit coupling", "program": "dft", "known_error": "In our tests on three crystals of molecules or rare-gas atoms the refractive index was 6 to 9% too high, partly because their relaxed cells are denser than the measured ones."}, "notes": ["The onsets rest on HSE06's gap, which is too narrow in such crystals, and leave out excitons, which lower a real edge and so take back much of that error, or reverse it. In our two tests, that gap lay 0.3 and 0.4 eV above the measured edge of absorption.", "Coordinates of k are in the reciprocal axes of the conventional cell.", "The remaining notes are on the crystal's structure and ground state.", "In a crystal of molecules, the gap in r²SCAN+rVV10 was typically 35 to 45% narrower than by G₀W₀ in our tests."], "values": {"refractive_index_at_long_wavelengths": 1.62, "electronic_permittivity": 2.64, "refractive_index_at_589_nm": 1.64, "refractive_index_at_589_nm_by_polarisation": {"along b": 1.62, "at 42° from a": 1.63, "at 45° from c": 1.66}, "birefringence_at_long_wavelengths": 0.045, "birefringence_at_589_nm": 0.048, "abbe_number": 67, "onset_of_direct_absorption_at_1_per_μm_eV": 6.57, "onset_above_band_gap_eV": 0.1, "onset_of_direct_absorption_at_10_per_μm_eV": 7.63, "direct_absorption_at_589_nm_per_μm": 0, "efficiency_of_an_ideal_solar_cell_0.5_μm_thick_by_direct_absorption_percent": 0.0}, "structure": {"cell": {"a": 7.584, "b": 7.839, "c": 9.222, "beta": 93.8}, "sites": [["C", "2a", 0.0249, 0, 0.2263], ["C", "2a", 0.0819, 0.9115, 0.3678], ["C", "2a", 0.0983, 0.306, 0.3044], ["C", "2a", 0.1324, 0.1622, 0.1979], ["C", "2a", 0.1725, 0.5398, 0.7793], ["C", "2a", 0.1907, 0.4714, 0.2679], ["C", "2a", 0.3311, 0.1312, 0.1957], ["C", "2a", 0.3912, 0.4429, 0.2553], ["C", "2a", 0.424, 0.2947, 0.1543], ["C", "2a", 0.4782, 0.6073, 0.2109], ["H", "2a", 0.0036, 0.3015, 0.6178], ["H", "2a", -0.0077, 0.4241, 0.9787], ["H", "2a", 0.0968, 0.659, 0.1366], ["H", "2a", 0.0423, 0.8348, 0.6942], ["H", "2a", 0.0859, 0.2036, 0.0882], ["H", "2a", 0.072, 0.9961, 0.4609], ["H", "2a", 0.1451, 0.2674, 0.4141], ["H", "2a", 0.1739, 0.5654, 0.3538], ["H", "2a", 0.2183, 0.8677, 0.368], ["H", "2a", 0.2075, 0.6139, 0.6851], ["H", "2a", 0.2115, 0.6119, 0.8776], ["H", "2a", 0.2471, 0.4208, 0.7804], ["H", "2a", 0.3567, 0.031, 0.1175], ["H", "2a", 0.3732, 0.3354, 0.0454], ["H", "2a", 0.3857, 0.0891, 0.3026], ["H", "2a", 0.4216, 0.6469, 0.1044], ["H", "2a", 0.4615, 0.7081, 0.2902], ["H", "2a", 0.434, 0.7757, 0.8491], ["O", "2a", 0.0581, 0.878, 0.1134], ["O", "2a", 0.1143, 0.5346, 0.133], ["Cl", "2a", 0.2884, 0.0839, 0.805], ["Cl", "2a", 0.4829, 0.3922, 0.4392]], "relaxed_in": "r²SCAN+rVV10", "starting_structure": "a measured one from the Crystallography Open Database"}, "ground_state": {"method": "r²SCAN+rVV10", "program": "dft", "energy_above_hull_meV_per_atom": 111, "magnetic_order": "none"}, "notes_on_the_results": {"notes": ["Every transition is moved up by 1.26 eV, which makes the least direct gap 6.54 eV, as in HSE06. The band gap in HSE06 is 6.47 eV, and without phonons nothing is absorbed between the two.", "The transition across r²SCAN+rVV10's least direct gap, at the zone-boundary point k = (0.5, 0, −0.5), is weak: its Kane energy 2|p|²/m is 0.06 eV, as a mean over polarisations. The first transition at that point whose mean Kane energy is 1 eV or more lies 2.68 eV higher.", "Some polarisation reaches 1 per μm at 6.54 eV, and at 6.87 eV all of them do, a spread of 0.33 eV. The first polarisation lies along b and the last at 18° from c, 90° apart. In between, the strongest absorption falls back to 1.6 per μm, at 6.87 eV.", "Up to 14 eV, the mean ε₂, smoothed by 0.1 eV, has a peak of 3.7 at 12.3 eV.", "The remaining notes are on the crystal's structure and ground state.", "Its volume ends 8% smaller than in the measured structure from which it began. The calculation leaves out thermal and zero-point expansion."]}, "run_times": {"this_property": ["HSE06 single point with band energies (64 atoms, 12 k-points, bands at 6 k-points): 1.8 min on 16 vCPUs (Intel Xeon).", "r²SCAN+rVV10 single point with independent-particle optics (64 atoms, 36 k-points, 226 bands, k·p interpolation between the k-points): 70 s on 16 vCPUs (Intel Xeon).", "r²SCAN+rVV10 single point with independent-particle optics (64 atoms, 36 k-points, 1 k-point for the optics, 99 empty bands): 49 s on 16 vCPUs (Intel Xeon).", "Together these used 60 vCPU-minutes."]}}